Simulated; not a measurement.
{"formula": "Pm2GeI2", "space_group": "P-3m1", "property": "band gap", "method": {"name": "HSE06, without phonons or spin–orbit coupling", "program": "our DFT code", "known_error": "We have no test on a narrow gap among heavy atoms with 4f electrons in the core, and in our tests on 56 compounds of Tl, Pb or Bi, HSE06 without spin–orbit coupling missed the measured gap by 0.5 eV on average, and was usually too wide."}, "notes": ["Real 4f levels can lie within the gap, and absorb light below it.", "The remaining notes are on the crystal's structure and ground state.", "Pm is calculated as trivalent, with its 4f electrons held in the core, so their moment and levels are left out. Its PAW file is pslibrary's, regenerated with an added f projector that was set by agreement with VASP.", "The ground state's values with spin–orbit coupling are our DFT code's without it, plus the changes that VASP finds in r²SCAN, since our DFT code can't add it with our PAW files that hold 4f electrons in the core."], "caution": "Some of these results are doubtful; see the notes after them.", "values": {"band_gap_eV": 0.4, "gap_type": "indirect", "valence_top_at": "Γ", "conduction_bottom_at": "M", "least_direct_gap_eV": 0.72, "least_direct_gap_at": "M", "band_gap_with_spin_orbit_eV": null}, "structure": {"cell": {"a": 4.316, "c": 10.746}, "sites": [["Pm", "2d", "1/3", "2/3", 0.1507], ["Ge", "1a", 0, 0, 0], ["I", "2d", "1/3", "2/3", 0.6601]], "relaxed_in": "r²SCAN+rVV10", "starting_structure": "a guess, made by putting other elements into another crystal's structure, and relaxing or resizing it with learned potentials"}, "ground_state": {"method": "r²SCAN+rVV10", "program": "our DFT code", "energy_above_hull_meV_per_atom": 0, "band_gap_eV": 0.24, "band_gap_with_spin_orbit_eV": 0.13, "magnetic_order_without_4f_moments": "none"}, "notes_on_the_results": {"notes": ["The gap with spin–orbit coupling isn't calculated, since our PAW files with 4f electrons in the core are only scalar-relativistic. The change that VASP finds in the ground state's gap can't stand in for it, since that gap is closed or may be inverted.", "Spin–orbit coupling, which is left out, may narrow this gap, or close or invert one so narrow.", "The remaining notes are on the crystal's structure and ground state.", "Going by its neighbours Nd and Sm, Pm is probably divalent in salts such as its diiodide, but is held trivalent here. So this crystal may really lie above a mixture that holds Pm²⁺.", "The ground state's band edges weren't searched for again with spin–orbit coupling, so its gap with that may be too wide."]}, "run_times": {"this_property": ["Our DFT code, HSE06 single point with band energies, 2 runs (5 atoms, 144 k-points): 2.0 min (bands at 6 k-points) and 3.2 min (bands at 4 k-points) on 16 vCPUs (Intel Xeon)."]}}